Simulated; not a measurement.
{"formula": "K2Fe2Cl7", "space_group": "C2/m", "property": "refractive index and optical absorption", "method": {"name": "r²SCAN+U+rVV10 by independent particles, moved to HSE06's gap, without excitons, local fields, phonons or spin–orbit coupling", "program": "dft", "known_error": "We have no test on magnets, and in our tests on 54 other crystals with direct gaps over 1.2 eV, it missed the refractive index measured below the gap by 3% on average."}, "notes": ["In a magnet one shift for all transitions is crude, and those within an ion's own shell, which colour many such crystals, are missing.", "The onsets share the error of HSE06's gap. In our tests on 44 magnetic insulators of 3d metals, HSE06 missed the measured gap, mostly an edge of absorption, by 0.7 eV on average, and was usually too wide.", "The remaining notes are on the crystal's structure and ground state.", "In our tests on five chlorides and bromides, the gap in r²SCAN with a U was up to 1.5 eV too narrow.", "r²SCAN+U+rVV10 can choose the wrong magnetic order, or give one to a crystal that really has none."], "caution": "Some of these results are doubtful; see the notes after them.", "structure": {"cell": {"a": 9.529, "b": 11.173, "c": 6.544, "beta": 97.72}, "sites": [["K", "4g", 0, 0.2764, 0], ["Fe", "4i", 0.2424, 0, 0.4436], ["Cl", "2c", 0, 0, 0.5], ["Cl", "4i", 0.3682, 0, 0.7559], ["Cl", "8j", 0.2616, 0.1668, 0.2611]], "relaxed_in": "r²SCAN+U+rVV10 (U = 2.5 eV on Fe)", "starting_structure": "a calculated one from the Alexandria database"}, "values": {"refractive_index_at_long_wavelengths": 1.97, "electronic_permittivity": 4.07, "refractive_index_at_589_nm": 1.15, "refractive_index_at_589_nm_by_polarisation": {"at 9° from a": 0.0, "along b": 1.72, "nearly perpendicular to the ab plane": 1.73}, "birefringence_at_long_wavelengths": 0.915, "birefringence_at_589_nm": 1.734, "abbe_number": null, "onset_of_direct_absorption_at_1_per_μm_eV": 1.29, "onset_above_band_gap_eV": 0.02, "onset_of_direct_absorption_at_10_per_μm_eV": 1.29, "direct_absorption_at_589_nm_per_μm": 0, "efficiency_of_an_ideal_solar_cell_0.5_μm_thick_by_direct_absorption_percent": 6.8}, "ground_state": {"method": "r²SCAN+U+rVV10", "program": "dft", "energy_above_hull_meV_per_atom": 98, "magnetic_order": "antiferromagnetic"}, "notes_on_the_results": {"notes": ["Every transition is moved up by 0.29 eV, which makes the least direct gap 1.29 eV, as in HSE06. That is also its band gap, to within 0.02 eV.", "The transition across r²SCAN+U+rVV10's least direct gap is weak: its Kane energy 2|p|²/m is 0.50 eV, as a mean over polarisations. No transition at that point up to 3.0 eV higher has a mean Kane energy of 1 eV. But absorption is strong just above that gap, so the transition across the least direct gap doesn't describe the edge.", "Some polarisation reaches 1 per μm at 1.29 eV, and each has done so by 2.41 eV. But they don't all reach it at once until 4.04 eV.", "Up to 8 eV, the mean ε₂, smoothed by 0.1 eV, has 5 peaks, of which the lowest in energy and the most prominent are 11 at 1.3 eV, 1.6 at 4.7 eV, 0.83 at 5.5 eV and 1.3 at 6.6 eV.", "Light of 589 nm lies above the direct gap, so the index there is the real part of a complex one, which we haven't tested and which can change fast with the wavelength. The mean index rises by 0.3690 from 656 to 486 nm, for an Abbe number of 0.4, which doesn't count, since the crystal absorbs at or near those wavelengths.", "The mean indices, the absorption, its onsets and the efficiency are from n and k averaged over the three principal polarisations, whose permittivities are the eigenvalues of the complex tensor. The electronic permittivity is the mean of those eigenvalues in the static limit, and so needn't be the mean index squared. At 589 nm the three polarisations have indices of 0.00, 1.72 and 1.73, and coefficients 4πk/λ of 4.7, under 0.01 and under 0.01 per μm. The onsets that are given for single polarisations are for linear ones, which needn't be these. Where the polarisations differ much, a real film or powder can be far from their mean, depending on its grains' size and orientation. For the first polarisation, ε₁ is negative, with next to no ε₂, so no transition absorbs that light and it is reflected. The index, which is the real part of a complex one, is then nearly zero. The coefficient only says how fast the light dies away inside the crystal, and counts as zero in the mean. Strong transitions at lower photon energies push at least one polarisation's ε₁ near or below zero there. Local fields and those transitions' lifetimes would move and weaken that resonance, so the values at this wavelength are only rough.", "Sunlight (AM1.5G) offers 36.3 mA/cm² above the band gap of 1.28 eV, of which a film 500 nm thick on a mirror, with no reflection at its front, absorbs 7.9. With only the radiative loss of a perfect absorber with that gap, a film's efficiency would be 6.8%.", "At photon energies where a polarisation has a negative ε₁ and an ε₂ under 0.05, it reflects light and hardly absorbs it, so its k counts as zero in the absorption, the onsets and the efficiency. That holds for a uniform film, and for these smeared lines, which have no far tails. Lines with tails could absorb much of that light, and so could a film of very fine grains, unless all three ε₁ are negative. Counting that k would raise the efficiency from 6.8 to 24.2%. Part of the solar current comes from photon energies at which a polarisation has a negative ε₁, and a flat face would reflect over 90% of its light. Leaving those k out would lower the efficiency from 6.8 to 4.7%."]}, "run_times": {"this_property": ["HSE06 single point with band energies, 2 runs (22 atoms, 12 k-points, bands at 4 k-points, spin-polarised): 90 s to 2.0 min each on 32 vCPUs (Intel Xeon).", "PBEsol+U single point, 2 runs (22 atoms, 4 k-points, spin-polarised): 12 to 16 s each on 4 vCPUs (Intel Xeon).", "PBEsol+U search for the lowest filling of the orbitals (22 atoms, 4 k-points, spin-polarised, light settings): 4.8 min on 4 vCPUs (AMD EPYC).", "r²SCAN+U+rVV10 single point with independent-particle optics (22 atoms, 64 k-points, 239 bands, k·p interpolation between the k-points, spin-polarised): 1.8 min on 16 vCPUs (Intel Xeon).", "r²SCAN+U+rVV10 single point with independent-particle optics (22 atoms, 64 k-points, 1 k-point for the optics, 56 empty bands, spin-polarised): 87 s on 16 vCPUs (Intel Xeon).", "Together these used 3.1 vCPU-hours."]}}